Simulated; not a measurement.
{"formula": "PrMgGa", "space_group": "P-62m", "property": "phonon-limited electrical resistivity", "method": {"name": "An attempt at harmonic phonons and their coupling to the electrons by linear response in r²SCAN, without spin–orbit coupling, and then at the Boltzmann equation, whose result our own script scales to the converged plasma energy", "program": "our DFT code"}, "notes": ["Our DFT code relaxed the crystal again in r²SCAN, where its volume is the same. Linear response gave its harmonic phonons and their coupling to the electrons, on a mesh that stands for a supercell 14 Å wide. The electrons' smearing of 0.4 eV, with which the phonons were calculated, can hide a weak charge-density wave. For the sums over the Fermi surface, the phonons and their coupling were interpolated onto a much denser mesh.", "The 4f moments of Pr, which would scatter the carriers too, are left out.", "The remaining notes are on the crystal's structure and ground state.", "Pr is calculated as trivalent, with its 4f electrons held in the core, so their moment and levels are left out. Its PAW file is pslibrary's, regenerated with an added f projector that was set by agreement with VASP."], "caution": "Some of these results are doubtful; see the notes after them.", "values": {"resistivity_300K_microohm_cm": null}, "structure": {"cell": {"a": 7.504, "c": 4.558}, "sites": [["Pr", "3f", 0.4224, 0, 0], ["Mg", "3g", 0.7583, 0, 0.5], ["Ga", "1a", 0, 0, 0], ["Ga", "2d", "1/3", "2/3", 0.5]], "relaxed_in": "r²SCAN", "starting_structure": "a measured one from the Crystallography Open Database"}, "ground_state": {"method": "r²SCAN", "program": "our DFT code", "energy_above_hull_meV_per_atom": 0, "magnetic_order_without_4f_moments": "none"}, "notes_on_the_results": {"notes": ["No value is given. It is a semimetal or a poor metal, with a plasma energy of 1.0 eV in r²SCAN, whose few carriers depend too much on the functional and the mesh.", "The run's numbers follow all the same. They may be far off.", "By the Boltzmann equation, phonons give a perfect crystal 115 μΩ cm at 300 K, as the inverse of its mean conductivity. It is 199 in the plane of a and b, and 62.7 along c.", "Carriers, in r²SCAN: a plasma energy of 1.03 eV, 0.09 states per eV per atom at the Fermi level, and a root mean square speed of 0.33 × 10⁶ m/s. The plasma energy is a root mean square over directions. It is 0.768 in the plane of a and b, and 1.41 along c. The density of states is averaged over much less than 0.1 eV, and a mean over that range differs from it.", "Scattering: λ = 0.10, and λ_tr = 0.10 with each collision counted by how much it turns the current. Half of λ_tr comes from phonons under 14.1 meV. The lifetime, by Drude's formula, is 40.0 fs.", "In μΩ cm, the resistivity is 1207 λ_tr over the square of the plasma energy in eV, times 0.97 for how fully 300 K excites the phonons, and times 1.02 for the rest: the current favours the states that scatter least, and the bands change within kT of the Fermi level. With only the temperature and the phonons' excitation changed, as in Ziman's formula, it rises by 0.350% per K at 300 K, and falls to 21.8 μΩ cm at 77 K, where that formula errs high. Half of the resistivity at 77 K comes from phonons under 11.1 meV.", "The mean free path, weighted by the current, is 16.3 nm. A square wire 8 nm wide along c, the best of three directions at right angles, would have 126 μΩ cm, if its walls scatter every electron diffusely. Wires in other directions may differ: in our two tests on cubic metals, they gave up to 7% more in NiAl, and about twice as much in ReO₃.", "By Drude's formula, the resistivity is scaled from the plasma energy on the Fermi surface's mesh to the converged one. The mean free path isn't scaled, and its change with the mesh isn't given. With an eighth of the points on the mesh for the Fermi surface, the resistivity comes out 7% lower, and changes by up to 9% along single directions, and the wire's differs by 6%. That is usually mostly the coarser mesh's own error, and no error bar. The full mesh's density of states is within 3% of the converged one. The phonons' own mesh wasn't refined. At q = (0, 0, 0.5) and q = (0.5, 0, 0.5) in the reciprocal axes of the cell that is given, where a distortion would double the primitive cell, the phonons are merely interpolated, so an instability there could be missed.", "The remaining notes are on the crystal's structure and ground state.", "Learned potentials relaxed some other structures of this formula and put them higher, and DFT didn't calculate them, so one may still be lower."], "on_the_method": {"known_error": "In our tests it gave 0.35 to 1.6 times the measured resistivities of 37 compounds, and typically 0.85 times, but no crystal in those tests has 4f moments. Those runs had passed the checks that this one failed."}}, "run_times": {"this_property": ["Our DFT code, r²SCAN single point, 2 runs (9 atoms): 6 s (45 k-points) and 17 s (539 k-points) on 4 vCPUs (AMD EPYC).", "Our DFT code, r²SCAN relaxation (9 atoms, 200 k-points, 2 steps): 12 s on 4 vCPUs (AMD EPYC).", "Our DFT code, r²SCAN DFPT electron–phonon coupling with its ground state, Boltzmann resistivity and Eliashberg equations (9 atoms, 96 k-points, 12-point q-mesh, 2,592-point fine k- and q-mesh): 31 min on 16 vCPUs (AMD EPYC).", "Together these used 8.3 vCPU-hours."]}}